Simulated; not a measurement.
{"formula": "LiCoO2", "space_group": "R-3m", "property": "a first look at the mean thermal expansion and, from orthorhombic up, each axis's", "method": {"name": "quasi-harmonic phonons in a learned potential, starting from the crystal as relaxed in r²SCAN+U (U = 2.3 eV on Co)", "program": "the learned potential PET-MAD", "settings": {"potential": "PET-MAD"}, "run_in": "PET-MAD", "by_quantity": ["bulk modulus: PET-MAD, Reuss's bound at 300 K, on a structure that the potential relaxed and DFT didn't", "Grüneisen parameter: PET-MAD, quasi-harmonic to first order, on a structure that the potential relaxed and DFT didn't, at 300 K", "heat capacity: PET-MAD, quasi-harmonic to first order, at constant pressure, on a structure that the potential relaxed and DFT didn't, at 300 K", "linear thermal expansion: PET-MAD, quasi-harmonic to first order, on a structure that the potential relaxed and DFT didn't, at 300 K; a mean over directions", "mean linear thermal expansion: PET-MAD, quasi-harmonic to first order, on a structure that the potential relaxed and DFT didn't; a mean over directions"], "in_general": "The potential, not DFT, relaxes the crystal, whose phonons are calculated with it pulled and pushed. Grüneisen's relation gives the expansion, at the volume of 0 K. A potential's phonons can change erratically with strain. Which axis expands most is often wrong. The potential gives the forces and stresses. Our own scripts relax the crystal and take its compliance and force constants by finite differences, phonopy interpolates those, and the scripts sum over the modes.", "caveats": ["This first-order formula was chosen here over the full quasi-harmonic one because it matched measured expansions better, and this crystal may have been among those compared."]}, "caution": "Some of these results are doubtful; see the notes after them.", "values": {"mean_linear_thermal_expansion_at_300_K_by_a_learned_potential_in_10⁻⁶/K": 12.0, "mean_linear_thermal_expansion_from_300_to_1000_K_by_a_learned_potential_in_10⁻⁶/K": 14.5, "mean_Grüneisen_parameter_at_300_K_by_a_learned_potential": 1.37, "thermal_pressure_coefficient_at_300_K_by_a_learned_potential_in_MPa/K": 5.07, "Reuss_bulk_modulus_at_300_K_by_a_learned_potential_in_GPa": "138.8 (and 146.2 at 0 K without vibrations)", "heat_capacity_at_constant_pressure_at_300_K_by_a_learned_potential_in_J/(K·mol_of_atoms)": 18.3, "thermal_expansion_along_a_at_300_K_by_a_learned_potential_in_10⁻⁶/K": 9.6, "thermal_expansion_along_b_at_300_K_by_a_learned_potential_in_10⁻⁶/K": 9.6, "thermal_expansion_along_c_at_300_K_by_a_learned_potential_in_10⁻⁶/K": 16.8}, "structure": {"cell": {"a": 2.807, "c": 14.002}, "sites": [["Li", "3a", 0, 0, 0], ["Co", "3b", 0, 0, 0.5], ["O", "6c", 0, 0, 0.2398]], "relaxed_in": "r²SCAN+U (U = 2.3 eV on Co)", "starting_structure": "a measured one from the Crystallography Open Database"}, "notes_on_the_results": {"notes": ["Thermal expansion, quasi-harmonic to first order, in the learned potential PET-MAD, which learned r²SCAN. The potential itself relaxed the crystal, to 7.99 Å³ per atom, and every value here is for that structure, which DFT didn't relax. The phonons are on a dense mesh, with the crystal pulled and pushed a little. The axes are those of its cell in R-3m, with a = 2.81 and c = 14.03 Å. The values along them are very unsure: the length of our pulls alone can part two equivalent directions by 10 × 10⁻⁶/K, as it did when hcp Zr was treated as orthorhombic. It leaves out electrons, spins, defects, melting and other changes of phase, and any anharmonicity beyond the modes' shift with strain.", "At 300 K the mean linear coefficient is 12.0 × 10⁻⁶/K: 9.6 across c and 16.8 along c. The mean coefficient is 3.2 at 100 K, 9.0 at 200 K, 13.4 at 400 K, 14.2 at 500 K, 15.0 at 700 K and 15.4 at 1000 K, and averages 14.5 from 300 to 1000 K. The modes and the stiffness are kept as at 0 K, so a real crystal's coefficient usually rises further when hot.", "At 300 K the coefficient is the mean Grüneisen parameter, 1.37, times the heat capacity, 3.69 J/(K cm³), over three times the bulk modulus, 141.1 GPa by Reuss's bound, all at the volume that zero-point motion gives at 0 K. The first two multiply to the thermal pressure coefficient, by which the pressure rises at fixed volume: 5.07 MPa/K.", "The lowest third of the modes, at 248 cm⁻¹ on average and with 43% of their kinetic energy on Co, have a Grüneisen parameter of 1.63, and add 5.8 × 10⁻⁶/K to the mean coefficient. For the middle third (433 cm⁻¹, 48% on O) those are 1.46 and 4.2, and for the highest (554 cm⁻¹, 85% on O) 0.87 and 2.0.", "If the cell were held, the thermal pressure would grow by 5.18 across c and 4.95 along c, in MPa/K. The compliances that turn that into strain, at the volume of 0 K, are S₁₁ + S₁₂ = 2.44, S₁₃ = −0.63 and S₃₃ = 4.71 per TPa.", "Zero-point motion changes the static crystal's volume by +1.28%, and warming to 300 K by a further +0.54%. That takes the bulk modulus from the static crystal's 146.2 GPa to 138.8. The heat capacity at 300 K is 18.0 J/(K·mol of atoms) at constant volume, and 18.3 at constant pressure."], "on_the_method": {"caveats": ["The phonons are on a dense mesh, with the crystal pulled and pushed a little. The axes are those of its cell in R-3m, with a = 2.81 and c = 14.03 Å. The values along them are very unsure: the length of our pulls alone can part two equivalent directions by 10 × 10⁻⁶/K, as it did when hcp Zr was treated as orthorhombic. It leaves out electrons, spins, defects, melting and other changes of phase, and any anharmonicity beyond the modes' shift with strain."]}}, "run_times": {"this_calculation": ["The learned potential PET-MAD, relaxation (4 atoms): 12 s on 4 vCPUs (AMD EPYC).", "The learned potential PET-MAD, relaxation, and quasi-harmonic phonons in supercells (4-atom unit cell): 44 s on 4 vCPUs (AMD EPYC).", "Together these used 3.7 vCPU-minutes."]}}